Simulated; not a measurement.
{"formula": "KBi2CuS4", "space_group": "Cmc2_1", "property": "point defect", "of": {"defect": "interstitial S"}, "method": {"name": "r²SCAN supercell at one k-point, searched from several starting structures in PBEsol, corrected for its size, and set against HSE06's band edges", "program": "VASP 6.6.1, with our DFT code for the band edges and the permittivity, and pydefect 0.10.1 for the correction"}, "notes": ["Only its likeliest places were calculated, so a lower one may have been missed. Only the nearest neighbours are listed, so longer bonds may be left out.", "The remaining notes are on the crystal's structure and ground state.", "The ground state's two gaps alone don't show whether spin–orbit coupling has inverted the bands.", "r²SCAN puts Cu's and Ag's filled d levels too high, so such a compound's gap is typically 0.6 to 1.1 eV too narrow, and can close.", "With spin–orbit coupling a gap in r²SCAN is usually too narrow, unless the bands are inverted, so it needn't be nearer the real one than the gap without."], "caution": "Some of these results are doubtful; see the notes after them.", "structure": {"cell": {"a": 4.022, "b": 13.821, "c": 14.33}, "sites": [["K", "4a", 0, 0.1112, 0], ["Bi", "4a", 0, 0.3493, 0.2098], ["Bi", "4a", 0, 0.3817, 0.827], ["Cu", "4a", 0, 0.1486, 0.5262], ["S", "4a", 0, 0.0158, 0.78], ["S", "4a", 0, 0.2546, 0.373], ["S", "4a", 0, 0.2671, 0.6431], ["S", "4a", 0, 0.4289, 0.0065]], "relaxed_in": "r²SCAN", "starting_structure": "a measured one from the Crystallography Open Database"}, "values": {"host_band_gap_eV": 1.5, "stable_charges": [0, -2], "further_charges_may_be_stable": true, "transition_levels": [{"charges": "0/-2", "above_valence_band_eV": 1.28, "below_conduction_band_eV": 0.22}], "formation_energy_with_fermi_level_at_valence_band_top_eV": {"0": 1.23, "-2": 3.78}, "formation_energy_with_fermi_level_in_mid_gap_eV": 1.23, "growth_for_these_energies": {"favours_the_defect": "most", "chemical_potentials_from_elements_at_0_K_eV": {"S": -0.62}, "in_equilibrium_with": ["solid BiCuS₂ from the Materials Project", "solid KBiS₂ from the Materials Project", "solid Cu₃S₂ (structure by analogy)", "solid K₂Bi₈S₁₃ (structure by analogy)"]}, "opposite_growth": {"chemical_potentials_from_elements_at_0_K_eV": {"S": -0.68}, "in_equilibrium_with": ["elemental Cu", "solid BiCuS₂ from the Materials Project", "solid KBiS₂ from the Materials Project", "solid K₂Bi₈S₁₃ (structure by analogy)"], "adds_to_formation_energy_eV": 0.07}}, "ground_state": {"method": "r²SCAN", "program": "our DFT code", "energy_above_hull_meV_per_atom": 1, "magnetic_order": "none"}, "notes_on_the_results": {"notes": ["Charges from 0 to −2 were calculated, in a supercell of 80 atoms whose images lie 12.2 Å apart. There, at one mean-value k-point, away from Γ, VASP relaxed nine defect structures with PBEsol, and then, with r²SCAN, the best at each charge that the defect held. A relaxation stops, often at its first step in the second functional, once it is predicted to gain under 4 meV more in the first or 8 meV in the second, and that gain is counted. One that runs out of steps may have up to 50 meV left. The size correction (after Kumagai and Oba) uses a static permittivity of 30 to over 200 by axis.", "Aligned by the mean electrostatic potential, HSE06's valence-band top lies 0.61 eV below r²SCAN's, and its conduction-band bottom 0.01 eV above r²SCAN's, whose gap is 0.87 eV with the supercell's settings. These values leave out spin–orbit coupling, which narrows the ground state's gap by 0.58 eV. Unless it is said below, a deep level stays put while those edges move, so its depth changes by that edge's shift.", "The level (0/−2) takes more than one electron at once (negative U), and there the charge −1 lies 0.88 eV higher with its hole self-trapped (and its self-interaction taken out).", "At a charge of −2, it has 1 Cu at 2.38 Å, 2 Bi at 2.79 to 2.87 Å and 1 K at 2.95 Å, and one S atom has moved 1.3 Å away from it. At a charge of 0, it has 1 S at 2.08 Å, and one S atom has moved 0.8 Å away from it.", "From its element at 0 K, whatever else that would form, it costs 0.62 eV less.", "No run was made at a positive charge, since the search stops where PBEsol shows no level of the defect's own for more holes, so such a state isn't ruled out. That near the conduction-band bottom, and at so high a charge, (0/−2) may not lie in the gap at all, given the error of the correction for the cell's size.", "These further numbers aren't settled. The distortion that traps the hole costs 0.76 eV, so that its light would peak at 0.35 eV.", "With the Fermi level at the valence-band top, the formation energy is 3.39 eV at a charge of −1. By these runs that charge is never stable."], "on_the_method": {"known_error": "This sort of defect wasn't checked systematically, but donors' levels deeper than 0.1 eV were 0.4 eV from measured ones on average, and anion vacancies' 0.6 eV; formation energies were 0.5 eV off for Schottky and Frenkel pairs, nearly all in halides, and a like calculation of neutral oxygen vacancies was 0.8 eV off."}}, "run_times": {"this_property": ["Our DFT code, r²SCAN single point (16 atoms, 24 k-points): 19 s on 4 vCPUs (AMD EPYC).", "Our DFT code, HSE06 single point (16 atoms, 40 k-points): 87 s on 32 vCPUs (AMD EPYC).", "Our DFT code, r²SCAN single point with band energies (16 atoms, 54 k-points, bands at 4 k-points): 24 s on 4 vCPUs (AMD EPYC).", "Our DFT code, r²SCAN DFPT Γ-point phonons, permittivity and Born charges with their ground state (16 atoms, 80 k-points, 363-point k-mesh for the density and further k-points of its own for the field's response): 12 s on one H100 GPU.", "Our DFT code, r²SCAN DFPT Γ-point phonons with their ground state (16 atoms, 240 k-points): 2.5 min on 16 vCPUs (AMD EPYC).", "pydefect, finite-size charge corrections, 9 runs: 2 to 4 s each on 4 vCPUs, summing to 25 s.", "Its runs, timed or not, include those on the perfect crystal, and any on an element, but not those behind its hull of competing phases."]}}